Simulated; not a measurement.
{"formula": "La3CuSnS7", "space_group": "P6_3", "property": "surface energy and band edges", "of": {"face": "(1 0 -1 0)", "termination": "S, with S at 0.51 Å and La at 1.12 Å beneath it as cut"}, "method": {"name": "r²SCAN on a slab, with HSE06 for the band edges that are marked so", "program": "dft", "known_error": "In our tests on ten faces, ionisation energies were on average 0.4 eV off in HSE06 and 0.8 in r²SCAN, and up to 1.1 and 1.7 too low (MgO), and seven faces' affinities 0.3 and 0.4 eV off on average, and up to 0.9 and 1.2; the surface energy is untested."}, "notes": ["The cut breaks 12.6 La–S (2.97 to 3.14 Å) bonds per nm², for the two new faces together.", "The slab is bare and stoichiometric. A learned potential (PET-OMat) chose its cut and starting positions, from which r²SCAN relaxed it, with its middle held. A reconstruction may have been missed.", "The values leave out spin–orbit coupling.", "The remaining notes are on the crystal's structure and ground state.", "r²SCAN puts Cu's and Ag's filled d levels too high, so such a compound's gap is typically 0.6 to 1.1 eV too narrow, and can close."], "structure": {"cell": {"a": 10.334, "c": 6.137}, "sites": [["La", "6c", 0.1352, 0.3569, 0], ["Cu", "2a", 0, 0, 0.0492], ["Sn", "2b", "1/3", "2/3", 0.4246], ["S", "2b", "1/3", "2/3", 0.8091], ["S", "6c", 0.0917, 0.5743, 0.2602], ["S", "6c", 0.0962, 0.2489, 0.5345]], "relaxed_in": "r²SCAN", "starting_structure": "a calculated one from the Materials Project", "slab": {"atoms": 72, "thickness_A": 26.8, "surface_cell": {"a": 6.14, "b": 10.33, "gamma": 90.0}}}, "values": {"surface_energy_J_per_m2": 0.6, "ionisation_energy_eV": 5.66, "electron_affinity_eV": 3.55, "ionisation_energy_hse06_eV": 6.12, "electron_affinity_hse06_eV": 3.25, "gap_at_face_eV": 2.11, "tensile_surface_stress_averaged_over_directions_N_per_m": 1.0, "outer_atoms_move_out_from_slab_middle_A": {"S": -0.1}}, "ground_state": {"method": "r²SCAN", "program": "dft", "energy_above_hull_meV_per_atom": 0, "magnetic_order": "none"}, "run_times": {"this_property": ["The learned potential PET-OMat, first guess at the structure, which DFT may not use (24 atoms): 8 s on 4 vCPUs (AMD EPYC).", "The learned potential PET-OMat, screening and relaxations of candidate slabs, 4 runs (at most 128 atoms): from 59 s (1 face) to 8.1 min (14 faces) on 16 vCPUs (AMD EPYC), summing to 14 min.", "r²SCAN relaxation in a fixed cell, 8 runs (cell with vacuum): from 27 s (48 atoms, 3 k-points, 5 steps) to 10 min (144 atoms, 6 k-points, 8 steps) on 16 vCPUs (AMD EPYC), summing to 19 min.", "r²SCAN single point, 22 runs: from 16 s (48 atoms, 4 k-points, cell with vacuum) to 8.4 min (96 atoms, 30 k-points, cell with vacuum) on 16 vCPUs (AMD EPYC), summing to 40 min.", "r²SCAN single point, 6 runs: from 16 s (24 atoms, 16 k-points) to 44 s (24 atoms, 40 k-points) on 4 vCPUs (AMD EPYC), summing to 3.2 min.", "r²SCAN single point (144 atoms, 24 k-points, cell with vacuum): 9.4 min on 32 vCPUs (AMD EPYC).", "r²SCAN single point with band energies, 4 runs (bands at 14 k-points, cell with vacuum): from 2.0 min (72 atoms, 8 k-points) to 9.7 min (144 atoms, 6 k-points) on 16 vCPUs (AMD EPYC), summing to 17 min.", "r²SCAN single point with band energies, 2 runs (24 atoms, bands at 1 k-point): 14 s (16 k-points) and 23 s (36 k-points) on 4 vCPUs (AMD EPYC).", "HSE06 single point with band energies (24 atoms, 36 k-points, bands at 3 k-points): 51 s on 32 vCPUs (AMD EPYC).", "HSE06 single point, 4 runs (cell with vacuum): from 61 s (48 atoms, 2 k-points) to 3.8 min (96 atoms, 2 k-points) on 16 vCPUs (AMD EPYC), summing to 7.5 min.", "Together these used 32 vCPU-hours.", "These runs were for 7 cuts of its faces together."]}}